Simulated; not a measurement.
{"formula": "Sr3Mg4In2", "space_group": "C2/m", "property": "electric field gradients and quadrupole couplings", "method": {"name": "r²SCAN", "program": "dft", "known_error": "In our tests on 74 crystals, 83 quadrupole couplings of various elements lay typically 10% from the measured ones, and within 25% four times in five, though small ones can be far off."}, "notes": ["The gradients are for atoms at rest. Vzz is the tensor's principal value of largest size. A coupling is the size of eQVzz/h, for the isotope's tabulated quadrupole moment Q (Stone, IAEA, INDC(NDS)-0833, 2021). A site's number counts its element's sites in the structure's order.", "Spin–orbit coupling is left out, which can move the gradients at and beside In. In our tests it moved some heavy elements' by next to nothing, and Bi's in Bi₂Se₃ by over half."], "caution": "Some of these results are doubtful; see the notes after them.", "structure": {"cell": {"a": 12.056, "b": 5.212, "c": 9.93, "beta": 115.34}, "sites": [["Sr", "2a", 0, 0, 0], ["Sr", "4i", 0.3345, 0, 0.3362], ["Mg", "4i", 0.0656, 0, 0.3927], ["Mg", "4i", 0.2951, 0, 0.9545], ["In", "4i", 0.3934, 0, 0.7264]], "relaxed_in": "r²SCAN", "starting_structure": "a calculated one from the Alexandria database"}, "values": {"sites": {"Sr1": {"Vzz_1e21_V_per_m2": 2.78, "asymmetry": 0.18, "isotope": "87Sr", "quadrupole_coupling_size_MHz": 20.5, "highest_NQR_line_MHz": 3.41}, "Sr2": {"Vzz_1e21_V_per_m2": 1.02, "asymmetry": 0.92, "isotope": "87Sr", "quadrupole_coupling_size_MHz": 7.53, "highest_NQR_line_MHz": 1.16}, "Mg1": {"Vzz_1e21_V_per_m2": 2.32, "asymmetry": 0.12, "isotope": "25Mg", "quadrupole_coupling_size_MHz": 11.2, "highest_NQR_line_MHz": 3.34}, "Mg2": {"Vzz_1e21_V_per_m2": 1.7, "asymmetry": 0.68, "isotope": "25Mg", "quadrupole_coupling_size_MHz": 8.2, "highest_NQR_line_MHz": 2.29}, "In": {"Vzz_1e21_V_per_m2": 13.7, "asymmetry": 0.18, "Vzz_axis": "at 88° to its shortest bond (to Mg)", "isotope": "115In", "quadrupole_coupling_size_MHz": 256, "highest_NQR_line_MHz": 42.6}}}, "ground_state": {"method": "r²SCAN", "program": "dft", "energy_above_hull_meV_per_atom": 62, "magnetic_order": "none"}, "notes_on_the_results": {"notes": ["By Löwdin's projections, In's p orbital along the axis of Vzz holds 0.94 electrons, and the two across it 1.11 each on average. These counts move charge from anions to cations, so they compare only between sites with like neighbours, and to about 0.03 electron. In our tests an imbalance of under 0.2 electron followed the gradient poorly.", "At Sr1, Sr2, Mg1 and Mg2, a coarser mesh of k-points may change the gradient by up to a quarter, or by 0.04 × 10²¹ V/m² where it is small.", "Where the asymmetry is near 1, Vzz's sign and axis say little."]}, "run_times": {"this_property": ["r²SCAN single point with electric field gradients, 2 runs (9 atoms): 20 s (720 k-points) and 40 s (1,512 k-points) on 16 vCPUs (AMD EPYC).", "r²SCAN single point (9 atoms, 375 k-points): 12 s on 16 vCPUs (AMD EPYC).", "Together these used 19 vCPU-minutes."]}}